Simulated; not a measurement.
{"formula": "CaGeSe2", "space_group": "P2_1/m", "property": "spin–orbit splittings at the band edges", "method": {"name": "r²SCAN with spin–orbit coupling", "program": "dft", "known_error": "In our tests on 11 semiconductors with no atom heavier than tellurium, r²SCAN's split-off energies were typically 5% under the measured ones (in Carrier and Wei, arXiv:cond-mat/0403409), while its gaps are usually too narrow, and its spin splittings have had only one test against measurement (Sakano et al., arXiv:1205.3005)."}, "notes": ["The bands, and so the gap, were made self-consistent with spin–orbit coupling, with no atom moved.", "The crystal has an inversion, which with time reversal keeps every level twofold, so no band's spins are split.", "Coordinates of k are in the reciprocal axes of the conventional cell."], "caution": "The crystal's structure or ground state is in some doubt; see the notes after the results.", "values": {"r²SCAN_gap_without_the_coupling_eV": 1.01, "r²SCAN_gap_with_the_coupling_eV": 1.0, "valence_top_at": "near k = (0.45, 0, −0.8)", "conduction_bottom_at": "near k = (0.45, 0, −0.25)", "valence_spin_splitting_meV": 0, "valence_spin_splitting_coefficient_α_eV_Å": 0, "conduction_spin_splitting_meV": 0, "conduction_spin_splitting_coefficient_α_eV_Å": 0}, "structure": {"cell": {"a": 4.179, "b": 4.041, "c": 12.331, "beta": 108.93}, "sites": [["Ca", "2e", 0.1225, 0.25, 0.3723], ["Ge", "2e", 0.5765, 0.25, 0.8757], ["Se", "2e", -0.1742, 0.25, 0.1209], ["Se", "2e", 0.3766, 0.25, 0.6286]], "relaxed_in": "r²SCAN+rVV10", "starting_structure": "a calculated one from the Open Quantum Materials Database"}, "ground_state": {"method": "r²SCAN+rVV10", "program": "dft", "energy_above_hull_meV_per_atom": 66, "magnetic_order": "none"}, "notes_on_the_results": {"notes": ["Without the coupling, neither edge is a threefold level that lies clear of the other bands, so no split-off energy is given.", "The remaining notes are on the crystal's structure and ground state.", "The crystal's relaxation moved far from the starting structure.", "The crystal's strongest bonds, judged by their lengths, formed layers before its relaxation, and now form a three-dimensional network.", "Another structure of this formula, one from Alexandria in space group Pm, lies 29 meV per atom below the crystal.", "At its size, the gap in r²SCAN+rVV10 is typically 20 to 40% too narrow, by our tests, and can be under half the real one."]}, "run_times": {"this_property": ["r²SCAN single point, 2 runs (8 atoms): 15 s (50 k-points) and 26 s (196 k-points) on 4 vCPUs (Intel Xeon).", "r²SCAN single point with band energies, 6 runs (8 atoms, 50 k-points): from 17 s (bands at 11 k-points) to 42 s (bands at 103 k-points) on 4 vCPUs (Intel Xeon), summing to 2.5 min.", "r²SCAN+SOC single point with band energies (8 atoms, 50 k-points, with a search for the band edges over many further k-points): 19 s on 16 vCPUs (Intel Xeon).", "Together these used 18 vCPU-minutes."]}}